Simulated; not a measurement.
{"formula": "Na2SnGeP2", "space_group": "P3m1", "property": "relaxed structure and formation energy", "method": {"name": "r²SCAN+rVV10", "program": "dft", "known_error": "On layered crystals in our tests, it missed measured formation enthalpies by 0.08 eV per atom and volumes by 1.9% on average. Its competing phases and elements may have used any of our builds. Put on one zero, their energies agreed within 0.13 meV per atom in nine of ten, but about one magnetic run in fifty ended in another state."}, "notes": ["A learned potential took the relaxation's first steps, and DFT finished it. No distortion of lower symmetry was looked for, except any that an order of spins or orbitals brings, so the crystal may be unstable against one.", "The values with spin–orbit coupling rest on a further run, with no atom moved. All the others leave it out.", "The hull is built from a list of measured and predicted phases of these elements, in the same method. Most of those were relaxed by a learned potential and then loosely by DFT, which in a few left the potential's cell as it was.", "A label such as Na1 counts that element's sites, in the structure's order.", "Our list of phases has no other structure of this formula, so none was compared."], "caution": "Some of these results are doubtful; see the notes after them.", "values": {"formation_energy_eV_per_atom": -0.358, "energy_above_hull_meV_per_atom": 20, "cohesive_energy_eV_per_atom": 3.17, "band_gap_eV": 0.77, "gap_is_direct": false, "least_direct_gap_eV": 1.28, "density_g_per_cm3": 3.57, "volume_Å3_per_atom": 23.2, "magnetic_order": "none", "formation_energy_with_spin_orbit_eV_per_atom": -0.357, "band_gap_with_spin_orbit_eV": 0.75, "least_direct_gap_with_spin_orbit_eV": 1.27, "dimensions_of_bonding": 2, "is_polar": true, "nearest_neighbours_Å": {"Ge–P": 2.46, "Sn–P": 2.56, "Na–P": 2.93}, "neighbours": {"Na1": "3 P at 2.93 Å and 3 Ge at 3.17 Å [1 more P at 3.45 Å]", "Na2": "3 P at 2.96 Å [NaP₃, with angles of 79°]", "Sn": "3 P at 2.56 Å [SnP₃ trigonal pyramid]", "Ge": "3 P at 2.46 Å and 3 Na at 3.17 Å", "P1": "3 Ge at 2.46 Å and 3 Na at 2.96 Å [PGe₃Na₃ octahedron, angles 79 to 100°]", "P2": "3 Sn at 2.56 Å and 3 Na at 2.93 Å [PSn₃Na₃ octahedron, angles 80 to 95°]"}, "shortest_distances_of_other_pairs_Å": {"Na–Sn": 3.37, "Na–Na": 3.76, "Sn–Sn": 3.76, "Ge–Ge": 3.76}, "lowest_mixture_of_other_formulas": [{"formula": "NaGeP", "space_group": "R3m", "share_of_atoms": 0.5, "formation_energy_eV_per_atom": -0.363, "structure_is_from": "OQMD"}, {"formula": "NaSnP", "space_group": "P6_3mc", "share_of_atoms": 0.5, "formation_energy_eV_per_atom": -0.394, "structure_is_from": "the Materials Project"}], "energy_above_that_mixture_meV_per_atom": 20}, "structure": {"cell": {"a": 3.763, "c": 11.351}, "sites": [["Na", "1a", 0, 0, 0], ["Na", "1b", "1/3", "2/3", 0.4814], ["Sn", "1c", "2/3", "1/3", 0.7081], ["Ge", "1c", "2/3", "1/3", 0.2032], ["P", "1a", 0, 0, 0.3042], ["P", "1b", "1/3", "2/3", 0.8265]], "relaxed_in": "r²SCAN+rVV10", "before_relaxation": {"source": "a calculated one from the Open Quantum Materials Database", "space_group": "P3m1", "cell": {"a": 3.797, "c": 11.52}, "sites": [["Na", "1a", 0, 0, 0], ["Na", "1b", "1/3", "2/3", 0.4826], ["Sn", "1c", "2/3", "1/3", 0.7093], ["Ge", "1c", "2/3", "1/3", 0.2062], ["P", "1a", 0, 0, 0.3071], ["P", "1b", "1/3", "2/3", 0.8272]]}}, "notes_on_the_results": {"notes": ["Through its 3 P, Na1 shares edges with 3 Sn, and corners with 6 Na (Na–P–Na 80°) and 3 Sn. Through its 3 P, Na2 shares edges with 3 Ge, and corners with 6 Na (Na–P–Na 79°) and 3 Ge. Through its 3 P, Sn shares edges with 3 Na, and corners with 3 Na and 6 Sn (Sn–P–Sn 95°). Through its 3 P, Ge shares edges with 3 Na, and corners with 3 Na and 6 Ge (Ge–P–Ge 100°).", "The strongest bonds, judged by their lengths, form layers, and the shortest contact between those is Na–Sn at 3.37 Å.", "The formation energy is relative to bcc Na, grey Sn, diamond Ge and black P (measured enthalpies usually start from red P or else from white P, which lies higher).", "No moments survive from a start with parallel spins.", "The band gap is indirect, from a point near k = (0.06, 0.06, 0) to a point near k = (0.39, 0, 0.02). The least direct gap lies at Γ. Here k is in the reciprocal axes of the conventional cell.", "At its size, the gap in r²SCAN+rVV10 is typically 20 to 40% too narrow, by our tests, and can be under half the real one."]}, "run_times": {"relaxation_and_ground_state": ["The learned potential PET-MAD, first guess at the structure, which DFT may not use (6 atoms): 10 s on 4 vCPUs (Intel Xeon).", "r²SCAN+rVV10 single point, 3 runs (6 atoms): from 10 s (144 k-points) to 15 s (72 k-points, spin-polarised) on 4 vCPUs (Intel Xeon), summing to 36 s.", "r²SCAN+rVV10 relaxation (6 atoms, 144 k-points, 6 steps): 11 s on 4 vCPUs (Intel Xeon).", "r²SCAN+rVV10 single point with band energies, 3 runs (6 atoms, 192 k-points): from 10 s (bands at 27 k-points) to 17 s (bands at 118 k-points) on 4 vCPUs (Intel Xeon), summing to 40 s.", "r²SCAN+rVV10+SOC single point with band energies (6 atoms, 144 k-points, bands at 10 k-points): 6 s on 16 vCPUs (AMD EPYC).", "Together these used 8.1 vCPU-minutes."]}}